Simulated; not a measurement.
{"fragment": "MoO(NH2)Cl2", "formula": "MoH2NOCl2", "face": "β-Mo₂N(001)", "about": "Part of a network of reactions for the thermal atomic layer deposition of Mo2N on itself. The slab was cut from the crystal at rev-vdW-DF2's lattice (a = 4.244, c = 7.987 Å), and is 10.3 Å thick, with its lowest 67% of atoms held and Mo and N outermost. In rev-vdW-DF2 it had the lowest surface energy of 12 endings with the film's own formula, of 8 low-index faces that aren't polar, each in its smallest cell. In rev-vdW-DF2's tests of this slab with Cl, CO and an adatom, a finer k-mesh than the energies' moved an energy of adsorption by up to 0.03 eV (1.3%), a wider cell (where the site was the same) by 0.01 eV (0.4%), and more held layers by 0.01 eV (0.6%), where the percentages are of those energies' mean size. In rev-vdW-DF2 3.5% of the bulk crystal's phonon modes are imaginary, down to 125i cm⁻¹, so it may distort, though this slab didn't. By that functional's static energies this ending would take up more N wherever the film is stable, so a lone fragment here binds to a face that would probably be partly covered. Vibrations are taken on a rigid slab, so by the reduced mass the stretch of a bond to one of its N, other than H's, can be a quarter or more too low. The film is taken to be this form of the crystal, though it may grow in another, or be amorphous.", "method": "Plane-wave PAW DFT. rev-vdW-DF2 made the structures and vibrations, from starts that learned potentials proposed, and r²SCAN+rVV10, optB88-vdW and RPBE are single points on those structures. optB88-vdW is close kin to rev-vdW-DF2, so their agreement shows little, and RPBE has no dispersion, so it binds large fragments too weakly. A star marks what is adsorbed. Each fragment is alone in its cell on a clean face, where a film that grows is crowded and rough. Energies are electronic, with no zero-point energy unless they say so. The slab is Mo72N36, with its lowest 72 atoms held, in a cell of 1.08 nm² by 25 Å, with a dipole correction. Its k-mesh is 2×2 shifted for structures and 3×3 shifted for energies, which are extrapolated from a Gaussian smearing of 0.2 eV. Each energy had a search for lower electronic states. rev-vdW-DF2's also tested for a magnet, and the other methods have spin only where it found one. Free molecules and solids were relaxed in rev-vdW-DF2 too, in cells and meshes of their own, and each method has one cutoff for them and the slab. Atoms count as bonded within 1.22 times the sum of their covalent radii plus 0.1 Å, and hollows of different stacking aren't told apart. Wavenumbers are with the slab held still, so by the reduced mass the stretch of a bond to one of its atoms is too low, by up to about half where that atom is much the lighter.", "search": "The learned potential PET-MAD relaxed 112 starts, which were made by docking it at random sites. It then tried 96 changes to the lowest. Another learned potential relaxed 144 more starts. DFT relaxed 2 of the proposed structures.", "known_errors": ["Against 9 binding energies of H, O and small molecules on Ru, Rh and Ir, derived from measurements, the mean absolute error was 0.33 eV (29% of the mean size) in rev-vdW-DF2, 0.49 (43%) in r²SCAN+rVV10, 0.33 (29%) in optB88-vdW and 0.29 (25%) in RPBE. In rev-vdW-DF2, all of them were too strong. RPBE's error is mostly that of NH₃ and two alkanes, which it binds too weakly or not at all. In rev-vdW-DF2, 7 differences between them of over 0.2 eV (0.61 on average) were 25% off, and 100% had the right sign. So rev-vdW-DF2 missed our pass mark (0.2 eV and 25%, with differences under 50% off and 85% right in sign). Trends between faces are barely tested. No measured case had a halogen, a precursor or a large ligand, or was on Mo or a compound.", "In all 26 whole reactions that were checked against tabulated enthalpies (of metal halides, carbonyls and RuO₄), all four methods put the way from the gaseous precursor to the film too far uphill, by a mean 1.6 to 1.9 eV a molecule (47% to 57% of the mean size). Their spread doesn't show this error, and how it's shared among the steps is unknown.", "A random 75 early fragments were searched again, about three times as hard and from another seed. In rev-vdW-DF2 that found a state over 0.1 eV lower (3% of a mean formation energy) in 6 of them, by at most 0.8 eV. The larger ones among them had had about 50 to 65 starts on PET-MAD, where later ones have 112."], "first_starts_that_became_something_else_on_PET-MAD": {"MoO(NH2)Cl* + Cl*": 27, "Mo(NH2)Cl2* + O*": 1, "MoO(NH2)* + 2 Cl*": 1}, "formation_energy_eV": {"reaction": "Mo(solid) + 2 HCl(g) + NH3(g) + H2O(g) → MoO(NH2)Cl2* + 2.5 H2(g)", "rev-vdW-DF2": -5.83, "r²SCAN+rVV10": -6.22, "optB88-vdW": -6.12, "RPBE": -3.99, "range": "2.23 eV, 40% of their mean size (0.39 eV without RPBE)", "signs": "agree"}, "in_rev-vdW-DF2": {"bonded": "Mo to 4 Mo; Cl to 1 Mo (×2); N to 1 Mo; O to 1 Mo", "bonds_to_the_slab_Å": {"Mo1–Mo(s)": [2.78, 2.81, 2.83, 2.96], "Cl2–Mo(s)": [2.5], "Cl3–Mo(s)": [2.48], "N4–Mo(s)": [2.12], "O7–Mo(s)": [2.02]}, "own_bonds_Å": {"Mo1–Cl2": 2.48, "Mo1–Cl3": 2.45, "Mo1–N4": 2.11, "N4–H5": 1.02, "N4–H6": 1.02, "Mo1–O7": 1.82}, "bader_charge_e": -1.25, "bader_charges_e": {"Mo1": 1.29, "Cl2": -0.6, "Cl3": -0.58, "N4": -1.17, "H5": 0.37, "H6": 0.37, "O7": -0.93}, "work_function_eV": {"clean": 4.15, "with_it": 4.13}, "d_band_centre_of_the_bonded_atoms_when_clean_eV": -0.3, "largest_move_of_a_slab_atom_Å": 0.13, "wavenumbers_cm-1": "87 97 113 149 181 191 199 218 265 281 292 404 423 522 645 694 750 757 1485 3346 3433", "poses_and_their_eV_above_it_on_the_structures_mesh": [["Mo to 4 Mo; Cl to 1 Mo (×2); N to 1 Mo; O to 1 Mo", 0.0], ["Mo to 4 Mo; Cl to 1 Mo (×2); N to 1 Mo; O to 1 Mo", 0.12]], "structure_Å": "Mo1 0.00 0.00 1.73; Cl2 -1.76 -1.67 2.26; Cl3 1.62 -1.77 2.24; N4 -1.56 1.41 1.93; H5 -1.26 2.27 2.40; H6 -2.41 1.05 2.39; O7 1.26 1.32 1.78; Mo(s) 1.36 1.42 -0.23; Mo(s) -1.60 -1.53 -0.23; Mo(s) 1.33 -1.52 -0.22; Mo(s) -1.56 1.39 -0.18"}, "run_times": ["a search for a fragment's poses with the learned potential PET-MAD (115 atoms): 1,462 s on 16 vCPUs (Intel Xeon).", "relaxations with a learned potential, and not DFT (115 atoms): 22 s on one shared H100.", "rev-vdW-DF2 relaxation of a slab, 3 runs (108 to 115 atoms): 56 to 226 s each on 16 vCPUs (AMD EPYC).", "rev-vdW-DF2 single point on a slab, with a search for lower electronic states, 3 runs (108 to 115 atoms): 35 to 1,201 s each on 16 vCPUs (AMD EPYC, Intel Xeon).", "r²SCAN+rVV10 single point on a slab, with a search for lower electronic states, 2 runs (108 to 115 atoms): 332 to 770 s each on 16 vCPUs (Intel Xeon).", "optB88-vdW single point on a slab, with a search for lower electronic states, 2 runs (108 to 115 atoms): 75 to 247 s each on 16 vCPUs (AMD EPYC, Intel Xeon).", "RPBE single point on a slab, with a search for lower electronic states, 2 runs (108 to 115 atoms): 60 to 180 s each on 16 vCPUs (AMD EPYC, Intel Xeon).", "rev-vdW-DF2 force constants of an adsorbate by finite differences in the DFT code, 2 runs (115 atoms): 331 to 1,497 s each on 16 vCPUs (AMD EPYC, Intel Xeon)."]}